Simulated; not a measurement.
{"material": "amorphous La₀.₇Zr₀.₃O₁.₆₅ on monolayer WS₂", "family": "amorphous insulators on monolayer channels", "design": {"channel": "WS2", "host": "La", "guest": "Zr", "share": 0.3, "nitrogen": 0}, "what": "one periodic stack of partly crystallised La₀.₇Zr₀.₃O₁.₆₅ and monolayer WS₂, with two interfaces", "formula": "La28W12Zr12H8O70S24", "method": "A stack is periodic, with one perfect trigonal prismatic sheet of 12 formula units between the two faces of a film of the insulator. The film was melted and quenched alone by the learned potential PET-MAD, with every mass set to 25 u, and four hydrogens on each face, which extra anions balance (two H₂O in an oxide). Restraints kept it within 21 Å, the anions apart, and each hydrogen on an anion near its face. That potential, with D3's dispersion, laid the sheet on the film and set the stack's height. Then r²SCAN+rVV10 relaxed its atoms for up to about eight steps at Γ, and r²SCAN at one other k-point lined up the sheet and the film's middle by the potentials at their atoms. The insulator's edges are medians over 6 cells of the glass alone, which PET-MAD quenched and r²SCAN relaxed. They are from PBE0 with 1/ε∞ of exact exchange, in one snapshot of PET-MAD's zero-point and 300 K vibrations. The sheet is cut from the 2H crystal, as r²SCAN+rVV10 relaxes that. Its edges are the free sheet's in HSE06, each moved as spin–orbit coupling moves r²SCAN's. The code is our DFT code, but for the crystal, the spin–orbit shifts and the glass's ε∞, which are VASP's.", "check_against_measurements": {"summary": "This method failed its check, against 20 barriers for holes by photoemission on MoS₂ and WS₂ of one or more layers. A change of insulator was 1.31 eV off (root mean square), where 0.5 was allowed and predicting no change gives 1.28. The values were 1.0 eV off, and the worst, one each of TiO₂ and ZnO, 2.5 eV. Three changes of channel on silica were 0.95 eV off, against 0.57. Six conduction edges by internal photoemission were from 0.4 eV too low to 1.4 eV too high. These figures are from before hydrogen was tethered to the anions in the melt. The channel's gap, which the barrier for electrons subtracts, is unchecked, as are the density, the permittivity and the bonds.", "properties": {}}, "caveats": ["The barriers rest on the dipoles of the film's faces, which the potential and the assumed amount of hydrogen set, and the standard errors leave that out. The potential feels no long-range field, and nothing keeps a film unpolarised. So a stack's barriers are for the film's middle, between faces whose own can differ by 2 eV. An insulator that is grown on a sheet may meet it quite differently, and its screening of the sheet's gap isn't included.", "A stack has a gap if r²SCAN gives it over 0.3 eV at its one k-point. The others are averaged in, and the mean is unsound if they are the majority.", "By our own rule, a cell is partly crystallised if its cations' strongest Bragg peak is over half a perfect crystal's. Glassy ones have 0.15 to 0.4 of it, and some lie between.", "The hybrid's gaps of these glasses can miss those of real films by about 2 eV either way. Silica's is 9.9 eV against a measured 8.9 (Afanas'ev and Stesmans, 2000).", "The quick quench leaves defects in some films, such as molecules of water, or silicon with under four anions."], "caution": "Some of these results are doubtful; see the notes after them.", "this_stack": {"electron_barrier_ev": 3.121, "hole_barrier_ev": 0.252, "r2scan_gap_at_one_k_point_ev": 1.465}, "mean_of_all_stacks": {"electron_barrier_ev": 3.221, "hole_barrier_ev": 0.154, "percent_with_a_gap": 100.0}, "partly_crystallised": true, "strongest_bragg_peak_of_the_cations": 0.707, "closest_pair_across_without_hydrogen": {"atoms": "S–O", "angstrom": 2.72}, "hydrogens_on_no_anion": 0, "oxygens_with_two_or_more_hydrogens": 0, "quench_ps": 14.7, "structure_from_learned_potential": {"lattice_angstrom": [[10.97, 0.0, 0.0], [-5.485, 9.5, 0.0], [0.0, 0.0, 25.057]], "sites_fractional": [["W", 0.1948, 0.6647, 0.0574], ["S", 0.8614, 0.3306, 0.9937], ["S", 0.8608, 0.3312, 0.1176], ["W", 0.361, 0.9979, 0.057], ["S", 0.0295, 0.6645, 0.9938], ["S", 0.0272, 0.6644, 0.1189], ["W", 0.1944, 0.1647, 0.0569], ["S", 0.8611, 0.8308, 0.9943], ["S", 0.8637, 0.832, 0.1187], ["W", 0.3625, 0.4983, 0.0576], ["S", 0.0273, 0.1639, 0.9951], ["S", 0.0281, 0.1652, 0.1196], ["W", 0.5287, 0.8316, 0.0578], ["S", 0.196, 0.4982, 0.995], ["S", 0.1943, 0.4976, 0.1196], ["W", 0.527, 0.3305, 0.0567], ["S", 0.1956, 0.9993, 0.9943], ["S", 0.1943, 0.9979, 0.1193], ["W", 0.6962, 0.6646, 0.0573], ["S", 0.3611, 0.3321, 0.9947], ["S", 0.3605, 0.3313, 0.1193], ["W", 0.8615, 0.9981, 0.0569], ["S", 0.5313, 0.6661, 0.9967], ["S", 0.5294, 0.6651, 0.1202], ["W", 0.6939, 0.1654, 0.056], ["S", 0.3627, 0.8305, 0.9954], ["S", 0.3615, 0.8319, 0.1198], ["W", 0.8622, 0.4978, 0.056], ["S", 0.5262, 0.1642, 0.9941], ["S", 0.5275, 0.1645, 0.1191], ["W", 0.0291, 0.8313, 0.0563], ["S", 0.6942, 0.4981, 0.994], ["S", 0.695, 0.4955, 0.1184], ["W", 0.0276, 0.3307, 0.0567], ["S", 0.6944, 0.9968, 0.9945], ["S", 0.6952, 0.0011, 0.1181], ["La", 0.5856, 0.9037, 0.7269], ["La", 0.0446, 0.5818, 0.4646], ["Zr", 0.8457, 0.9624, 0.2924], ["La", 0.9494, 0.1598, 0.679], ["O", 0.3607, 0.9955, 0.3373], ["La", 0.7864, 0.9702, 0.4352], ["O", 0.2095, 0.6142, 0.6584], ["O", 0.4208, 0.6137, 0.8928], ["O", 0.4389, 0.4656, 0.6478], ["Zr", 0.3212, 0.2335, 0.6416], ["O", 0.468, 0.7878, 0.8163], ["O", 0.7054, 0.1241, 0.771], ["O", 0.1096, 0.9479, 0.7876], ["O", 0.2119, 0.5377, 0.4157], ["Zr", 0.6905, 0.9347, 0.5868], ["O", 0.9868, 0.4623, 0.3516], ["O", 0.968, 0.357, 0.6238], ["O", 0.1689, 0.4979, 0.5357], ["La", 0.1526, 0.9888, 0.297], ["O", 0.4467, 0.8182, 0.2795], ["O", 0.9655, 0.1084, 0.7852], ["O", 0.8928, 0.4825, 0.5425], ["O", 0.2546, 0.76, 0.5637], ["O", 0.024, 0.1251, 0.2664], ["O", 0.2607, 0.2655, 0.5693], ["O", 0.0241, 0.3683, 0.7391], ["O", 0.4782, 0.2527, 0.4312], ["O", 0.4828, 0.5187, 0.2481], ["O", 0.5869, 0.5083, 0.87], ["O", 0.714, 0.0771, 0.6514], ["O", 0.8009, 0.502, 0.433], ["O", 0.1796, 0.0204, 0.6364], ["La", 0.2844, 0.8796, 0.6441], ["O", 0.8163, 0.4029, 0.7912], ["O", 0.2452, 0.2257, 0.3309], ["O", 0.6866, 0.7429, 0.3094], ["Zr", 0.2655, 0.9043, 0.7962], ["Zr", 0.5222, 0.608, 0.819], ["O", 0.0604, 0.7817, 0.3619], ["O", 0.9207, 0.2412, 0.4472], ["Zr", 0.5385, 0.9873, 0.3507], ["O", 0.7454, 0.7602, 0.5846], ["O", 0.9409, 0.9563, 0.368], ["Zr", 0.901, 0.2651, 0.8007], ["La", 0.2295, 0.2095, 0.8072], ["O", 0.0278, 0.7052, 0.6314], ["O", 0.9749, 0.012, 0.4899], ["Zr", 0.8179, 0.3674, 0.3091], ["O", 0.0034, 0.3685, 0.8645], ["O", 0.5901, 0.4731, 0.7685], ["O", 0.6513, 0.2219, 0.3489], ["O", 0.9316, 0.8268, 0.2659], ["La", 0.2062, 0.5812, 0.8589], ["La", 0.7109, 0.2749, 0.6058], ["La", 0.2314, 0.3305, 0.2412], ["O", 0.2402, 0.8009, 0.4405], ["Zr", 0.9018, 0.8906, 0.7736], ["La", 0.7875, 0.5693, 0.8391], ["La", 0.7339, 0.5881, 0.5141], ["O", 0.4848, 0.5164, 0.368], ["O", 0.3893, 0.1202, 0.8047], ["O", 0.4853, 0.4965, 0.5142], ["O", 0.5826, 0.0209, 0.4286], ["O", 0.2093, 0.2518, 0.7026], ["O", 0.7382, 0.4929, 0.2975], ["La", 0.677, 0.6114, 0.688], ["O", 0.3077, 0.4678, 0.8027], ["La", 0.6992, 0.2635, 0.4561], ["O", 0.3777, 0.923, 0.7294], ["O", 0.7455, 0.7706, 0.8231], ["La", 0.5878, 0.2559, 0.7481], ["Zr", 0.3875, 0.2725, 0.5005], ["La", 0.4761, 0.3021, 0.344], ["O", 0.2519, 0.8336, 0.8752], ["La", 0.3997, 0.6048, 0.5805], ["La", 0.0508, 0.2443, 0.526], ["O", 0.5226, 0.6654, 0.7364], ["O", 0.251, 0.5001, 0.3025], ["O", 0.9862, 0.7598, 0.4943], ["O", 0.6755, 0.0833, 0.5409], ["O", 0.2333, 0.287, 0.4563], ["O", 0.8133, 0.8983, 0.706], ["O", 0.5899, 0.3166, 0.5314], ["O", 0.7433, 0.0333, 0.3377], ["La", 0.1157, 0.3191, 0.3799], ["La", 0.2128, 0.6954, 0.3493], ["O", 0.5174, 0.8128, 0.6331], ["La", 0.4122, 0.9227, 0.5017], ["O", 0.474, 0.1875, 0.656], ["O", 0.707, 0.7243, 0.4417], ["O", 0.4635, 0.7727, 0.373], ["La", 0.729, 0.6532, 0.2277], ["La", 0.9985, 0.8961, 0.5749], ["O", 0.5365, 0.7945, 0.5213], ["O", 0.3292, 0.1745, 0.2378], ["La", 0.4442, 0.6118, 0.4446], ["O", 0.8781, 0.6943, 0.7513], ["O", 0.7197, 0.8766, 0.2233], ["Zr", 0.0691, 0.5584, 0.5925], ["O", 0.2877, 0.0542, 0.5102], ["O", 0.8616, 0.3095, 0.2412], ["O", 0.1521, 0.6839, 0.7853], ["La", 0.2881, 0.4978, 0.7128], ["O", 0.7458, 0.4334, 0.6772], ["La", 0.8164, 0.6781, 0.3695], ["Zr", 0.4707, 0.6351, 0.3088], ["O", 0.1771, 0.2184, 0.8899], ["La", 0.9768, 0.5588, 0.7179], ["La", 0.123, 0.9494, 0.4397], ["O", 0.9157, 0.0563, 0.5942], ["H", 0.4591, 0.8421, 0.2422], ["H", 0.3631, 0.1559, 0.205], ["H", 0.8536, 0.3008, 0.2028], ["H", 0.7385, 0.933, 0.1915], ["H", 0.5011, 0.84, 0.8491], ["H", 0.1032, 0.2365, 0.9005], ["H", 0.4288, 0.5423, 0.9124], ["H", 0.2855, 0.8943, 0.9058]]}, "structure_after_r2scan": {"lattice_angstrom": [[10.97, 0.0, 0.0], [-5.485, 9.5, 0.0], [0.0, 0.0, 25.057]], "sites_fractional": [["W", 0.2203, 0.6444, 0.0521], ["S", 0.8871, 0.3118, 0.9882], ["S", 0.886, 0.3098, 0.1139], ["W", 0.3864, 0.9777, 0.0516], ["S", 0.0536, 0.6441, 0.989], ["S", 0.054, 0.6445, 0.1147], ["W", 0.2197, 0.1452, 0.0515], ["S", 0.887, 0.8108, 0.9893], ["S", 0.8881, 0.8118, 0.115], ["W", 0.3875, 0.4775, 0.0513], ["S", 0.0521, 0.1423, 0.9889], ["S", 0.0539, 0.1448, 0.1149], ["W", 0.5533, 0.8104, 0.0517], ["S", 0.2185, 0.4764, 0.9894], ["S", 0.2197, 0.4761, 0.1143], ["W", 0.5524, 0.3112, 0.0513], ["S", 0.2193, 0.9781, 0.989], ["S", 0.2205, 0.9784, 0.1145], ["W", 0.7211, 0.6442, 0.0524], ["S", 0.3861, 0.311, 0.9881], ["S", 0.3865, 0.3115, 0.1142], ["W", 0.8873, 0.9781, 0.0521], ["S", 0.5575, 0.6451, 0.9901], ["S", 0.5528, 0.6439, 0.1146], ["W", 0.72, 0.1465, 0.0505], ["S", 0.3872, 0.8104, 0.9894], ["S", 0.3872, 0.8114, 0.1146], ["W", 0.8878, 0.4774, 0.0519], ["S", 0.5518, 0.1448, 0.9883], ["S", 0.5532, 0.145, 0.1139], ["W", 0.0539, 0.811, 0.052], ["S", 0.7212, 0.4785, 0.9891], ["S", 0.7201, 0.4757, 0.1147], ["W", 0.052, 0.309, 0.0514], ["S", 0.7205, 0.9777, 0.9886], ["S", 0.7199, 0.9815, 0.1121], ["La", 0.5779, 0.9111, 0.7264], ["La", 0.047, 0.5994, 0.4732], ["Zr", 0.822, 0.9539, 0.291], ["La", 0.9343, 0.1712, 0.6849], ["O", 0.3521, 0.0018, 0.3342], ["La", 0.7695, 0.967, 0.4412], ["O", 0.2058, 0.6243, 0.662], ["O", 0.4192, 0.6426, 0.8954], ["O", 0.4319, 0.4714, 0.6493], ["Zr", 0.3121, 0.2375, 0.6436], ["O", 0.4603, 0.7957, 0.8138], ["O", 0.7145, 0.1384, 0.7644], ["O", 0.1027, 0.9604, 0.795], ["O", 0.2018, 0.544, 0.4201], ["Zr", 0.6861, 0.9456, 0.5882], ["O", 0.9648, 0.4644, 0.3529], ["O", 0.9502, 0.3731, 0.6369], ["O", 0.1546, 0.4912, 0.5437], ["La", 0.1315, 0.9847, 0.2974], ["O", 0.4216, 0.8112, 0.278], ["O", 0.9624, 0.1197, 0.7919], ["O", 0.8846, 0.489, 0.5486], ["O", 0.2416, 0.7579, 0.5615], ["O", 0.0014, 0.1, 0.2575], ["O", 0.2548, 0.2679, 0.5707], ["O", 0.0303, 0.387, 0.7494], ["O", 0.4675, 0.2582, 0.4309], ["O", 0.4607, 0.5157, 0.2466], ["O", 0.5828, 0.5339, 0.8781], ["O", 0.7021, 0.0839, 0.6505], ["O", 0.8024, 0.5139, 0.438], ["O", 0.1773, 0.0243, 0.6391], ["La", 0.2811, 0.8827, 0.6448], ["O", 0.8071, 0.4052, 0.7962], ["O", 0.2164, 0.2208, 0.3313], ["O", 0.6688, 0.7371, 0.3085], ["Zr", 0.2614, 0.9192, 0.7984], ["Zr", 0.5199, 0.6236, 0.8216], ["O", 0.0529, 0.7968, 0.3655], ["O", 0.9085, 0.2353, 0.4474], ["Zr", 0.5268, 0.9919, 0.3481], ["O", 0.7325, 0.7626, 0.5906], ["O", 0.9116, 0.9595, 0.3656], ["Zr", 0.8964, 0.274, 0.8058], ["La", 0.2227, 0.2212, 0.8113], ["O", 0.0232, 0.7128, 0.6354], ["O", 0.9534, 0.0064, 0.4951], ["Zr", 0.8084, 0.3535, 0.3078], ["O", 0.9987, 0.3771, 0.8711], ["O", 0.5856, 0.4844, 0.7758], ["O", 0.6379, 0.2265, 0.3513], ["O", 0.9113, 0.8069, 0.2676], ["La", 0.1997, 0.5902, 0.8559], ["La", 0.7008, 0.2837, 0.6075], ["La", 0.2012, 0.3241, 0.2468], ["O", 0.238, 0.8135, 0.4415], ["Zr", 0.8965, 0.902, 0.7764], ["La", 0.7773, 0.5768, 0.8382], ["La", 0.7269, 0.5936, 0.515], ["O", 0.4619, 0.5116, 0.3663], ["O", 0.3838, 0.1356, 0.8077], ["O", 0.4732, 0.5002, 0.5131], ["O", 0.5774, 0.0228, 0.4263], ["O", 0.2012, 0.2561, 0.7058], ["O", 0.7235, 0.4768, 0.2944], ["La", 0.6739, 0.6247, 0.6878], ["O", 0.3069, 0.4793, 0.8058], ["La", 0.6951, 0.2706, 0.4546], ["O", 0.3723, 0.9389, 0.7315], ["O", 0.7386, 0.788, 0.8249], ["La", 0.5826, 0.2645, 0.749], ["Zr", 0.3827, 0.2773, 0.5017], ["La", 0.4585, 0.2976, 0.3422], ["O", 0.2739, 0.8547, 0.8766], ["La", 0.3961, 0.6111, 0.5806], ["La", 0.0401, 0.2413, 0.5283], ["O", 0.5198, 0.6731, 0.7374], ["O", 0.2323, 0.5001, 0.3053], ["O", 0.9824, 0.7698, 0.5007], ["O", 0.6785, 0.0938, 0.5397], ["O", 0.2113, 0.2667, 0.4583], ["O", 0.8088, 0.9136, 0.7085], ["O", 0.583, 0.3223, 0.5309], ["O", 0.7227, 0.0558, 0.3159], ["La", 0.1053, 0.3227, 0.3856], ["La", 0.1995, 0.6991, 0.3529], ["O", 0.5057, 0.8228, 0.632], ["La", 0.4096, 0.9326, 0.5027], ["O", 0.4698, 0.1983, 0.6563], ["O", 0.6997, 0.7224, 0.4401], ["O", 0.4551, 0.7767, 0.371], ["La", 0.7101, 0.638, 0.2296], ["La", 0.9877, 0.8976, 0.5822], ["O", 0.5408, 0.8065, 0.5198], ["O", 0.3228, 0.185, 0.2423], ["La", 0.4428, 0.6222, 0.4431], ["O", 0.8712, 0.7069, 0.7529], ["O", 0.7018, 0.8573, 0.2191], ["Zr", 0.0601, 0.5613, 0.5981], ["O", 0.2849, 0.0601, 0.5122], ["O", 0.9119, 0.3374, 0.242], ["O", 0.1362, 0.6995, 0.7905], ["La", 0.2856, 0.5046, 0.7145], ["O", 0.7348, 0.4434, 0.6817], ["La", 0.8083, 0.6739, 0.3683], ["Zr", 0.4514, 0.6334, 0.3073], ["O", 0.1849, 0.2687, 0.8962], ["La", 0.9687, 0.5654, 0.7208], ["La", 0.1144, 0.9604, 0.4446], ["O", 0.9101, 0.0656, 0.5994], ["H", 0.4307, 0.8335, 0.2404], ["H", 0.3746, 0.1818, 0.2119], ["H", 0.8696, 0.2641, 0.2157], ["H", 0.731, 0.9191, 0.1887], ["H", 0.48, 0.8437, 0.8477], ["H", 0.1095, 0.2917, 0.896], ["H", 0.4308, 0.5695, 0.9121], ["H", 0.3394, 0.9238, 0.9012]]}, "definitions": "The barrier for holes is the channel's valence edge less the insulator's, and that for electrons is the insulator's conduction edge less the channel's. By our own rule, the glass's valence edge passes over one filled level for every 20 anions, which in oxides usually puts it 0.2 to 0.7 eV under the highest, and with nitrogen can put it further. Its conduction edge passes over up to as many empty levels that are spread over fewer than ten atoms.", "notes_on_the_results": {"caveats": ["Half or more of this design's stacks partly crystallised, so its mean barriers aren't those of a wholly amorphous insulator."]}, "run_times": ["r²SCAN and HSE06 on the channel in our DFT code, 2 runs (3 to 12 atoms): 22 to 28 s each on 16 vCPUs (AMD EPYC, Intel Xeon).", "melt, quench and vibrations of the glass with PET-MAD, 6 runs (98 atoms): 1,840 to 1,894 s each on 4 vCPUs (AMD EPYC).", "r²SCAN relaxation of the glass in our DFT code, 6 runs (98 atoms): 285 to 915 s each on 16 vCPUs (AMD EPYC, Intel Xeon).", "levels of the glass in our DFT code, once with HSE06 and twice with dielectric-dependent PBE0, 6 runs (98 atoms): 290 to 583 s each on 16 vCPUs (AMD EPYC).", "melt and quench of the film with PET-MAD, 16 runs (118 atoms): 759 to 1,712 s each on 4 vCPUs (AMD EPYC, Intel Xeon).", "relaxation of the sheet on the film with PET-MAD and D3, 16 runs (154 atoms): 319 to 630 s each on 4 vCPUs (AMD EPYC, Intel Xeon).", "r²SCAN+rVV10 relaxation of the stack in our DFT code, 16 runs (154 atoms): 95 to 404 s each on 16 vCPUs (AMD EPYC, Intel Xeon)."]}